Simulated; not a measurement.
{"formula": "La4ScMg3", "space_group": "P4/mmm", "property": "orbital make-up of the electronic states", "method": {"name": "r²SCAN, with Löwdin's projections of the states", "program": "our DFT code", "known_error": "In our tests on 61 crystals, our DFT code and VASP agreed within 0.05 eV on a centre and 1 point on a share nine times in ten, but another choice of orbitals often changes a share by 10 to 60% of itself, and typically moves a centre by 0.1 eV, or by 0.3 for an early metal's d and 0.7 for a metal's p."}, "notes": ["Our DFT code projects the states on free atoms' orbitals, made orthogonal by Löwdin's method, and our own script averages over energy, so counts and shares are approximate.", "A shell's centre is the mean energy of the middle 80% of its filled states, over all its element's atoms, and its marks are the means around their 10% and 90% points. Its count includes its share of the bonds, so a formally empty shell has one too.", "Energies are from the Fermi level, and states are counted down to −12 eV, or −17 for La 5d and Sc 3d. A shell may have gaps between its marks, so its centre is a mean and needn't be a level. Weight in a distant band can pull a mark far out, and the centre too.", "Densities of states are of both spins, and are converged to about 5%, except beside narrow peaks and in dips. Those at the Fermi level are averaged over about 0.1 eV, so beside a steep edge they take in its tail.", "The rest of the states lies in shells that aren't named, such as most elements' outer s, or in no orbital, as between the atoms. Most metals' empty p shells aren't projected on, so their neighbours' counts and shares take in part of that weight.", "The d shells of La and Sc are wide enough to take in part of the neighbours' states, so their weight in the filled states and at the Fermi level can be too high.", "The f shell of La is empty in the free atom, so its count is mixed in from other states, and its weight in the filled states and at the Fermi level depends much on the projection."], "values": {"filled_shells": {"La 5d": {"electrons_per_atom": 2.7, "centre_eV": -1.1, "lower_mark_eV": -2.7, "upper_mark_eV": -0.2}, "La 4f": {"electrons_per_atom": 0.1, "centre_eV": -0.62, "lower_mark_eV": -1.6, "upper_mark_eV": -0.1}, "Sc 3d": {"electrons_per_atom": 1.5, "centre_eV": -0.85, "lower_mark_eV": -1.8, "upper_mark_eV": -0.2}}, "states_at_the_fermi_level_per_eV_per_atom": 1.06, "mean_states_per_eV_per_atom_in_ranges_from_the_fermi_level": {"−1.5 to 0 eV": 1.03, "−0.3 to 0 eV": 0.96, "0 to 0.3 eV": 1.34, "0 to 1.5 eV": 1.29}, "shares_at_the_fermi_level_percent": {"La 5d": 64, "Sc 3d": 16, "La 4f": 6, "the rest": 14}, "states_at_the_fermi_level_per_eV_per_atom_of_its_element": {"La 5d": 1.36, "La 4f": 0.12, "Sc 3d": 1.33}}, "structure": {"cell": {"a": 3.954, "c": 16.114}, "sites": [["La", "2g", 0, 0, 0.1272], ["La", "2g", 0, 0, 0.3746], ["Sc", "1c", 0.5, 0.5, 0], ["Mg", "1d", 0.5, 0.5, 0.5], ["Mg", "2h", 0.5, 0.5, 0.2491]], "relaxed_in": "r²SCAN", "starting_structure": "a calculated one from the Alexandria database"}, "ground_state": {"method": "r²SCAN", "program": "our DFT code", "energy_above_hull_meV_per_atom": 33, "magnetic_order": "none"}, "notes_on_the_results": {"notes": ["Within 1.5 eV of the Fermi level the density of states, per eV and atom and averaged over about 0.1 eV, is highest (1.72) at the upper end of that range. Within 1.5 eV of the Fermi level it is lowest (0.40) at the lower end of that range."]}, "run_times": {"this_property": ["Our DFT code, r²SCAN single point with density of states (8 atoms, 243 k-points, 1,156-point k-mesh for the density of states): 13 s on 16 vCPUs (AMD EPYC)."]}}